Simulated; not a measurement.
{"formula": "LiVO2", "space_group": "R-3m", "property": "magnetic order and moments", "units": {"net spin moment": "μB per formula unit", "spin moment of V": "μB"}, "notes": ["An atom's calculated moment is the spin within a sphere whose radius is about 0.4 of its shortest bond. That isn't what is measured: in an ionic crystal it leaves out part of the ion's spin, a tenth in one test. So no difference from a measured moment is worked out.", "A ground state's magnetic order is among collinear orders.", "A ground state's net spin moment is of the spins alone.", "A ground state's spin moment of V is of the spin within an atomic sphere.", "A hybrid's magnetic order is among a few collinear orders from r²SCAN's search.", "The starting structure is a calculated one from the Materials Project, with 4 atoms in the primitive cell.", "The ground states with a U are in r²SCAN+U (U = 1 eV on V) and PBE+U (U = 2.4 eV on V).", "Each ground state has the lowest of a few collinear magnetic orders, which needn't be the real crystal's.", "A method without structure_from relaxed the crystal itself. Its time sums all of its runs on this crystal, with any search of magnetic orders. A method with structure_from starts from that ground state, whose runs its time leaves out, and so does one with relaxed_again_from, which then relaxes the crystal by its own method. Runs on elements and free atoms, which many crystals share, are mostly left out too. Machines differ, so like runs' times can differ severalfold. K-points are counted before symmetry."], "notes_on_several_methods": [{"methods": ["BLYP", "PBE", "PBEsol", "revPBE", "RPBE", "BEEF-vdW", "optB86b-vdW", "optB88-vdW", "PBE+D3", "rev-vdW-DF2", "revPBE+D3", "rVV10", "vdW-DF-cx", "vdW-DF2", "vdW-DF3-opt2"], "note": "The ground state's runs didn't search the filling of the open d or f shell, so a state of lower energy, perhaps with a gap, may have been missed."}], "caution": "Some of these results are doubtful; see the notes after them.", "calculated": {"the local density approximation": [{"method": "LDA", "program": "our DFT code", "values": {"magnetic order": "none", "net spin moment": 0.0, "spin moment of V": 0.0}, "vCPU_hours": 0.17, "longest_run": "Our DFT code, LDA relaxation (4 atoms, 6,912 k-points, 5 steps): 21 s on 16 vCPUs (Intel Xeon)"}], "GGAs": [{"method": "AM05", "program": "VASP 6.6.1", "values": {"magnetic order": "none", "net spin moment": 0.0, "spin moment of V": 0.0}}, {"method": "BLYP", "program": "our DFT code", "qualified_as": {"magnetic order": "undecided", "net spin moment": "in its own antiferromagnetic order"}, "caution": "Some of these results are doubtful; see the notes after them.", "values": {"magnetic order": "antiferromagnetic", "net spin moment": 0.0, "spin moment of V": 1.29}, "vCPU_hours": 1.1, "longest_run": "Our DFT code, BLYP single point with band energies (16 atoms, 1,728 k-points, bands at 32 k-points, spin-polarised): 35 s on 16 vCPUs (Intel Xeon)"}, {"method": "PBE", "program": "our DFT code", "qualified_as": {"net spin moment": "in its own antiferromagnetic order"}, "values": {"magnetic order": "antiferromagnetic", "net spin moment": 0.0, "spin moment of V": 1.23}, "vCPU_hours": 1.1, "longest_run": "Our DFT code, PBE single point with band energies (16 atoms, 1,728 k-points, bands at 29 k-points, spin-polarised): 72 s on 16 vCPUs (Intel Xeon)"}, {"method": "PBEsol", "program": "our DFT code", "qualified_as": {"net spin moment": "in its own antiferromagnetic order"}, "values": {"magnetic order": "antiferromagnetic", "net spin moment": 0.0, "spin moment of V": 1.01}, "vCPU_hours": 1.0, "longest_run": "Our DFT code, PBEsol single point with band energies (16 atoms, 1,728 k-points, bands at 477 k-points, spin-polarised): 67 s on 16 vCPUs (Intel Xeon)"}, {"method": "revPBE", "program": "our DFT code", "qualified_as": {"magnetic order": "undecided", "net spin moment": "in its own antiferromagnetic order"}, "caution": "Some of these results are doubtful; see the notes after them.", "values": {"magnetic order": "antiferromagnetic", "net spin moment": 0.0, "spin moment of V": 1.3}, "vCPU_hours": 1.6, "longest_run": "Our DFT code, revPBE single point with band energies (16 atoms, 1,728 k-points, bands at 449 k-points, spin-polarised): 2.2 min on 16 vCPUs (Intel Xeon)"}, {"method": "RPBE", "program": "our DFT code", "qualified_as": {"magnetic order": "undecided", "net spin moment": "in its own antiferromagnetic order"}, "caution": "Some of these results are doubtful; see the notes after them.", "values": {"magnetic order": "antiferromagnetic", "net spin moment": 0.0, "spin moment of V": 1.31}, "vCPU_hours": 1.1, "longest_run": "Our DFT code, RPBE single point with band energies (16 atoms, 1,728 k-points, bands at 449 k-points, spin-polarised): 64 s on 16 vCPUs (Intel Xeon)"}], "GGAs with dispersion forces": [{"method": "BEEF-vdW", "program": "VASP 6.6.1", "qualified_as": {"magnetic order": "undecided", "net spin moment": "in its own antiferromagnetic order"}, "caution": "Some of these results are doubtful; see the notes after them.", "values": {"magnetic order": "antiferromagnetic", "net spin moment": 0.0, "spin moment of V": 1.35}}, {"method": "optB86b-vdW", "program": "VASP 6.6.1", "qualified_as": {"net spin moment": "in its own antiferromagnetic order"}, "values": {"magnetic order": "antiferromagnetic", "net spin moment": 0.0, "spin moment of V": 1.17}}, {"method": "optB88-vdW", "program": "VASP 6.6.1", "qualified_as": {"net spin moment": "in its own antiferromagnetic order"}, "values": {"magnetic order": "antiferromagnetic", "net spin moment": 0.0, "spin moment of V": 1.23}}, {"method": "PBE+D3", "program": "our DFT code", "qualified_as": {"net spin moment": "in its own antiferromagnetic order"}, "values": {"magnetic order": "antiferromagnetic", "net spin moment": 0.0, "spin moment of V": 1.15}, "vCPU_hours": 0.91, "longest_run": "Our DFT code, PBE+D3 single point with band energies (16 atoms, 675 k-points, bands at 473 k-points, spin-polarised): 25 s on 16 vCPUs (Intel Xeon)"}, {"method": "rev-vdW-DF2", "program": "VASP 6.6.1", "qualified_as": {"net spin moment": "in its own antiferromagnetic order"}, "caution": "Some of these results are doubtful; see the notes after them.", "values": {"magnetic order": "antiferromagnetic", "net spin moment": 0.0, "spin moment of V": 1.16}, "notes_on_the_results": {"notes": ["By our own fit to the orders' energies, the V–V pairs at 2.84 Å favour opposed spins, yet this order has 1/3 of them parallel. So a non-collinear order, which this search leaves out, may be lower on the undistorted crystal, although this order's distortion can make up for that."]}}, {"method": "revPBE+D3", "program": "our DFT code", "qualified_as": {"net spin moment": "in its own antiferromagnetic order"}, "values": {"magnetic order": "antiferromagnetic", "net spin moment": 0.0, "spin moment of V": 1.18}, "vCPU_hours": 1.2, "longest_run": "Our DFT code, revPBE+D3 relaxation (4 atoms, 6,912 k-points, spin-polarised, 6 steps): 33 s on 16 vCPUs (Intel Xeon)"}, {"method": "rVV10", "program": "VASP 6.6.1", "qualified_as": {"net spin moment": "in its own antiferromagnetic order"}, "values": {"magnetic order": "antiferromagnetic", "net spin moment": 0.0, "spin moment of V": 1.25}}, {"method": "vdW-DF-cx", "program": "VASP 6.6.1", "qualified_as": {"net spin moment": "in its own antiferromagnetic order"}, "values": {"magnetic order": "antiferromagnetic", "net spin moment": 0.0, "spin moment of V": 1.1}}, {"method": "vdW-DF2", "program": "VASP 6.6.1", "qualified_as": {"magnetic order": "undecided", "net spin moment": "in its own antiferromagnetic order"}, "caution": "Some of these results are doubtful; see the notes after them.", "values": {"magnetic order": "antiferromagnetic", "net spin moment": 0.0, "spin moment of V": 1.34}}, {"method": "vdW-DF3-opt2", "program": "VASP 6.6.1", "qualified_as": {"net spin moment": "in its own antiferromagnetic order"}, "values": {"magnetic order": "antiferromagnetic", "net spin moment": 0.0, "spin moment of V": 1.12}}], "meta-GGAs": [{"method": "LAK", "program": "VASP 6.6.1", "qualified_as": {"magnetic order": "undecided", "net spin moment": "in its own antiferromagnetic order"}, "caution": "Some of these results are doubtful; see the notes after them.", "values": {"magnetic order": "antiferromagnetic", "net spin moment": 0.0, "spin moment of V": 1.48}}, {"method": "MS2", "program": "VASP 6.6.1", "qualified_as": {"magnetic order": "undecided", "net spin moment": "in its own antiferromagnetic order"}, "caution": "Some of these results are doubtful; see the notes after them.", "values": {"magnetic order": "antiferromagnetic", "net spin moment": 0.0, "spin moment of V": 1.41}}, {"method": "r²SCAN", "program": "our DFT code", "qualified_as": {"magnetic order": "undecided", "net spin moment": "in its own antiferromagnetic order"}, "caution": "Some of these results are doubtful; see the notes after them.", "values": {"magnetic order": "antiferromagnetic", "net spin moment": 0.0, "spin moment of V": 1.41}, "vCPU_hours": 0.52, "longest_run": "Our DFT code, r²SCAN single point (16 atoms, 400 k-points, spin-polarised, light settings): 27 s on 16 vCPUs (Intel Xeon)"}, {"method": "r²SCAN", "program": "VASP 6.6.1", "qualified_as": {"magnetic order": "undecided", "net spin moment": "in its own antiferromagnetic order"}, "caution": "Some of these results are doubtful; see the notes after them.", "values": {"magnetic order": "antiferromagnetic", "net spin moment": 0.0, "spin moment of V": 1.41}}, {"method": "r²SCAN+D3", "program": "our DFT code", "qualified_as": {"magnetic order": "undecided", "net spin moment": "in its own antiferromagnetic order"}, "caution": "Some of these results are doubtful; see the notes after them.", "values": {"magnetic order": "antiferromagnetic", "net spin moment": 0.0, "spin moment of V": 1.39}, "vCPU_hours": 0.61, "longest_run": "Our DFT code, r²SCAN+D3 single point (16 atoms, 400 k-points, spin-polarised, light settings): 25 s on 16 vCPUs (Intel Xeon)"}, {"method": "r²SCAN+D4", "program": "our DFT code", "qualified_as": {"magnetic order": "undecided", "net spin moment": "in its own antiferromagnetic order"}, "caution": "Some of these results are doubtful; see the notes after them.", "values": {"magnetic order": "antiferromagnetic", "net spin moment": 0.0, "spin moment of V": 1.4}, "vCPU_hours": 0.6, "longest_run": "Our DFT code, r²SCAN+D4 single point (8 atoms, 560 k-points, spin-polarised): 34 s on 16 vCPUs (Intel Xeon)"}, {"method": "r²SCAN+rVV10", "program": "our DFT code", "qualified_as": {"magnetic order": "undecided", "net spin moment": "in its own antiferromagnetic order"}, "caution": "Some of these results are doubtful; see the notes after them.", "values": {"magnetic order": "antiferromagnetic", "net spin moment": 0.0, "spin moment of V": 1.4}, "vCPU_hours": 0.8, "longest_run": "Our DFT code, r²SCAN+rVV10 relaxation (8 atoms, 560 k-points, spin-polarised, 10 steps): 28 s on 16 vCPUs (Intel Xeon)"}, {"method": "SCAN", "program": "VASP 6.6.1", "qualified_as": {"magnetic order": "undecided", "net spin moment": "in its own antiferromagnetic order"}, "caution": "Some of these results are doubtful; see the notes after them.", "values": {"magnetic order": "antiferromagnetic", "net spin moment": 0.0, "spin moment of V": 1.42}, "notes_on_the_results": {"notes": ["The order that is lowest in the list has no final run to set against this one, so the pattern of the opposed spins is in doubt."]}}], "functionals with a Hubbard U": [{"method": "PBE+U", "program": "our DFT code", "qualified_as": {"magnetic order": "undecided", "net spin moment": "in its own antiferromagnetic order"}, "caution": "Some of these results are doubtful; see the notes after them.", "values": {"magnetic order": "antiferromagnetic", "net spin moment": 0.0, "spin moment of V": 1.49}, "vCPU_hours": 0.16, "longest_run": "Our DFT code, PBE+U relaxation (8 atoms, 120 k-points, spin-polarised, 7 steps): 8 s on 4 vCPUs (AMD EPYC)"}, {"method": "r²SCAN+U", "program": "our DFT code", "qualified_as": {"magnetic order": "undecided", "net spin moment": "in its own antiferromagnetic order"}, "caution": "Some of these results are doubtful; see the notes after them.", "values": {"magnetic order": "antiferromagnetic", "net spin moment": 0.0, "spin moment of V": 1.48}, "vCPU_hours": 0.27, "longest_run": "Our DFT code, r²SCAN+U single point (16 atoms, 64 k-points, spin-polarised, light settings): 11 s on 4 vCPUs (AMD EPYC)", "notes_on_the_results": {"notes": ["Its relaxed structure has space group C2/m."]}}], "hybrid functionals": [{"method": "B3LYP", "program": "our DFT code", "qualified_as": {"magnetic order": "undecided", "net spin moment": "in its own antiferromagnetic order"}, "values": {"magnetic order": "antiferromagnetic", "net spin moment": 0.0, "spin moment of V": 1.5}, "vCPU_hours": 2.1, "longest_run": "Our DFT code, B3LYP relaxation (8 atoms, 128 k-points, spin-polarised, 8 steps): 3.2 min on 16 vCPUs (Intel Xeon)"}, {"method": "HSE06", "program": "our DFT code", "qualified_as": {"magnetic order": "undecided", "net spin moment": "in its own antiferromagnetic order"}, "values": {"magnetic order": "antiferromagnetic", "net spin moment": 0.0, "spin moment of V": 1.49}, "vCPU_hours": 2.3, "longest_run": "Our DFT code, HSE06 single point (8 atoms, 128 k-points, spin-polarised): 2.9 min on 16 vCPUs (Intel Xeon)"}, {"method": "HSE06+D3", "program": "our DFT code", "qualified_as": {"magnetic order": "undecided", "net spin moment": "in its own antiferromagnetic order"}, "values": {"magnetic order": "antiferromagnetic", "net spin moment": 0.0, "spin moment of V": 1.47}, "vCPU_hours": 1.9, "longest_run": "Our DFT code, HSE06+D3 relaxation (8 atoms, 128 k-points, spin-polarised, 7 steps): 90 s on 16 vCPUs (Intel Xeon)"}, {"method": "HSEsol", "program": "our DFT code", "qualified_as": {"magnetic order": "undecided", "net spin moment": "in its own antiferromagnetic order"}, "values": {"magnetic order": "antiferromagnetic", "net spin moment": 0.0, "spin moment of V": 1.46}, "vCPU_hours": 6.1, "longest_run": "Our DFT code, HSEsol relaxation (8 atoms, 128 k-points, spin-polarised, 6 steps): 13 min on 16 vCPUs (Intel Xeon)"}, {"method": "PBE0", "program": "our DFT code", "qualified_as": {"magnetic order": "undecided", "net spin moment": "in its own antiferromagnetic order"}, "values": {"magnetic order": "antiferromagnetic", "net spin moment": 0.0, "spin moment of V": 1.49}, "vCPU_hours": 1.3, "longest_run": "Our DFT code, PBE0 single point (8 atoms, 128 k-points, spin-polarised): 54 s on 16 vCPUs (AMD EPYC)"}, {"method": "r²SCAN0", "program": "our DFT code", "qualified_as": {"magnetic order": "undecided", "net spin moment": "in its own antiferromagnetic order"}, "values": {"magnetic order": "antiferromagnetic", "net spin moment": 0.0, "spin moment of V": 1.52}, "vCPU_hours": 1.9, "longest_run": "Our DFT code, r²SCAN0 relaxation (4 atoms, 256 k-points, spin-polarised, 6 steps): 89 s on 16 vCPUs (Intel Xeon)"}, {"method": "r²SCANh", "program": "our DFT code", "qualified_as": {"magnetic order": "undecided", "net spin moment": "in its own antiferromagnetic order"}, "values": {"magnetic order": "antiferromagnetic", "net spin moment": 0.0, "spin moment of V": 1.48}, "vCPU_hours": 1.5, "longest_run": "Our DFT code, r²SCANh single point (8 atoms, 128 k-points, spin-polarised): 92 s on 16 vCPUs (Intel Xeon)"}]}, "without_a_value": [{"methods": ["revTPSS in VASP"], "why": "Our set-up doesn't run it."}, {"methods": ["OFR2 in VASP"], "why": "Our set-up doesn't run it."}], "notes_on_the_results": {"notes_on_several_methods": [{"methods": ["BLYP", "revPBE", "RPBE", "BEEF-vdW", "vdW-DF2", "LAK", "MS2", "r²SCAN", "r²SCAN+D3", "r²SCAN+D4", "r²SCAN+rVV10", "SCAN", "PBE+U", "r²SCAN+U"], "note": "This order drops a symmetry axis through the V ions, whose partly filled d level can then take a filling of its orbitals that parallel spins may have missed. So its difference from parallel spins may not be a coupling of the spins and isn't counted as one, and the order is in doubt."}]}}